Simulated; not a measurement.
{"formula": "ScF3", "space_group": "Pm-3m", "property": "relaxed structure and ground state", "method": {"name": "LDA", "program": "dft", "in_general": "The crystal is relaxed with density functional theory in a plane-wave PAW code, using LDA, the local density approximation, with spin. DFT starts from a learned potential's guess (PET-MAD or PET-OMat) where that lies near the starting structure, and from the starting structure too where the guess goes far. A few collinear magnetic orders are tried wherever a moment survives, and the relaxation keeps the starting symmetry unless such an order lowers it. All this is at 0 K, for perfectly ordered crystals, without zero-point energy, spin–orbit coupling, a Hubbard U or long-range dispersion forces.", "caveats": ["Its PAW files were made for PBE, and in tests two programs' LDA formation energies typically differed by 0.01 eV per atom, and by 0.02 in oxides."]}, "structure": {"cell": {"a": 3.973}, "sites": [["Sc", "1a", 0, 0, 0], ["F", "3d", 0.5, 0, 0]], "relaxed_in": "LDA", "starting_structure": "a measured one from the Crystallography Open Database", "before_relaxation": {"space_group": "Pm-3m", "cell": {"a": 4.012}, "sites": [["Sc", "1a", 0, 0, 0], ["F", "3d", 0.5, 0, 0]]}}, "values": {"volume_Å3_per_atom": 15.68, "density_g_per_cm3": 2.7, "formation_energy_eV_per_atom": -4.174, "band_gap_eV": 6.36, "least_direct_gap_eV": 6.9, "magnetic_order": "none"}, "measured": ["Measured at 300 K: a = 4.012 Å (Hu et al., Journal of the American Chemical Society, 2014; COD 4127282). The relaxed volume is 2.9% smaller."], "notes_on_the_results": {"notes": ["Relaxed ScF₃: space group Pm-3m, 4 atoms in the primitive cell, 15.68 Å³ per atom, 2.70 g/cm³", "Neighbours: Sc has 6 F at 1.99 Å [ScF₆ octahedron]. F has 2 Sc at 1.99 Å (180° apart). The shortest Sc–Sc distance is 3.97 Å.", "Formation energy: −4.174 eV per atom, from hcp Sc (space group P6_3/mmc) and F₂ molecules.", "Magnetism: no moments survive from a start with parallel spins.", "Band gap (LDA): 6.36 eV, indirect, from R to Γ. The least direct gap is 6.90 eV, at Γ."]}, "run_times": {"this_calculation": ["LDA single point, 2 runs (4 atoms): 1 s (128 k-points, spin-polarised) and 1 s (686 k-points) on 4 vCPUs (Intel Xeon).", "LDA relaxation (4 atoms, 128 k-points, 4 steps): 2 s on 4 vCPUs (Intel Xeon).", "LDA single point with band energies, 2 runs (4 atoms, 128 k-points): 1 s (bands at 44 k-points) and 1 s (bands at 4 k-points) on 4 vCPUs (Intel Xeon).", "Together these used 24 vCPU-seconds."]}}